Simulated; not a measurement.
{"formula": "Ba2Yb(BO3)2Cl", "space_group": "P2_1/m", "property": "magnetic ground state among collinear orders", "method": {"name": "r²SCAN", "program": "dft", "known_error": "On compounds of Ce, Yb and the actinides in our tests, it told rightly whether a magnet has a net moment or is an antiferromagnet in 29 of 41, and gave moments to 30 of 43 that have no magnetic order."}, "notes": ["The moments are spins alone, and a site's is that within a sphere whose radius is about 0.4 of its atom's shortest bond.", "The values with spin–orbit coupling rest on a further run, with no atom moved and the spins started along c. All the others leave it out.", "r²SCAN binds trivalent Yb too weakly, by about 0.6 eV for each Yb atom beyond its usual error, and divalent YbCl₂ by 0.4, in our tests against measurement. It also puts Yb's filled 4f levels too high, which narrows the gap of a compound of divalent Yb or closes it.", "Beside the open 4f shell of trivalent Ce, Eu or Yb, the gap in r²SCAN usually opens at the 4f levels, and was 4 to 8 times too narrow in our tests on five oxides.", "With spin–orbit coupling a gap in r²SCAN is usually too narrow, so it needn't be nearer the real one than the gap without."], "caution": "Some of these results are doubtful; see the notes after them.", "values": {"magnetic_order": "ferromagnetic", "kind_of_order_is_decided_in_this_method": false, "net_moment_μB_per_formula_unit": 1.0, "magnetisation_T": 0.062, "site_moments_μB": {"Yb": 0.93}, "with_spin_orbit": {"sizes_of_spin_moments_μB": {"Yb": 0.86}, "net_spin_moment_μB_per_formula_unit": 0.92}, "without_it_on_the_same_k_points": {"sizes_of_spin_moments_μB": {"Yb": 0.93}, "net_spin_moment_μB_per_formula_unit": 1.0}, "list_of_orders": [{"order": "spins opposed in half of the Yb–Yb pairs at 3.69 Å, half at 5.68 Å and all at 6.40 Å", "energy_meV_per_magnetic_atom": -1.1}, {"order": "spins opposed in half of the Yb–Yb pairs at 3.69 Å, half at 5.68 Å and none at 6.40 Å", "energy_meV_per_magnetic_atom": -0.5}, {"order": "spins opposed in none of the Yb–Yb pairs at 3.69 Å, all at 5.68 Å and all at 6.40 Å", "energy_meV_per_magnetic_atom": -0.3}, {"order": "spins opposed in all of the Yb–Yb pairs at 3.69 Å, none at 5.68 Å and all at 6.40 Å", "energy_meV_per_magnetic_atom": -0.2}, {"order": "parallel spins", "energy_meV_per_magnetic_atom": 0}]}, "structure": {"cell": {"a": 6.399, "b": 5.275, "c": 11.246, "beta": 96.25}, "sites": [["Ba", "2e", 0.0915, 0.25, 0.2042], ["Ba", "2e", 0.3441, 0.25, 0.5767], ["Yb", "2e", 0.3477, 0.25, 0.9145], ["B", "2e", 0.6231, 0.25, 0.2715], ["B", "2e", 0.7885, 0.25, 0.9287], ["O", "2e", 0.4769, 0.25, 0.3522], ["O", "2e", 0.9938, 0.25, 0.91], ["O", "4f", 0.2917, 0.5263, 0.7657], ["O", "4f", 0.3276, 0.5297, 0.0653], ["Cl", "2e", 0.8517, 0.25, 0.5873]], "relaxed_in": "r²SCAN", "starting_structure": "a measured one from the Crystallography Open Database"}, "ground_state": {"method": "r²SCAN", "program": "dft", "energy_above_hull_meV_per_atom": 0}, "notes_on_the_results": {"notes": ["By their coarse meshes of k-points, the list's energies can be several meV off.", "The magnetic order is undecided, since the lowest states are too close to rank with confidence. One of them has opposed spins and no net moment, and the values are for another.", "No state is clearly lower than this one, of those found from 11 collinear starts. The list's distances and energies, per Yb, are from rougher runs with fewer k-points, on the structure relaxed from parallel spins. With the full k-points, and relaxed only where that promised a gain, the best other state lies 0.8 meV per Yb lower. That is so slight that parallel spins are shown by convention. The gap depends on the order: in r²SCAN and on the same k-points, another state, with opposed spins and no net moment, has a gap that is 0.15 eV wider. The list leaves out further states, from 0.0 up."]}}